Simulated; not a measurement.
{"formula": "ZrRh2", "space_group": "Pnma", "property": "Bader charges", "method": {"name": "r²SCAN, with Bader's analysis of the density", "program": "our DFT code", "known_error": "In our tests on over 100 crystals, our DFT code's and VASP's mean charges of an element differed by 0.01 e in the median, and by about 0.3 e at most, in perchlorates, where our DFT code's match a calculation with all the electrons."}, "notes": ["Sites are numbered by element in the order of the structure's list, and are given only where an element's atoms differ by 0.05 e or more.", "A Bader charge is not an oxidation state: in a salt it's usually smaller, and in an alloy it also counts how the atoms share the space.", "Our own script averages the atoms' charges, and gives any maximum of the density on a bond between two like atoms of a non-metal or metalloid to those atoms.", "Electrons between the atoms, as in an electride, count as an atom's unless the density has a maximum there."], "structure": {"cell": {"a": 5.492, "b": 4.304, "c": 8.16}, "sites": [["Zr", "4c", 0.1859, 0.25, 0.107], ["Rh", "4c", 0.0498, 0.25, 0.7733], ["Rh", "4c", 0.1705, 0.25, 0.4369]], "relaxed_in": "r²SCAN", "starting_structure": "a calculated one from the Open Quantum Materials Database"}, "values": {"mean_charges_e": {"Zr": 1.7, "Rh": -0.85}, "charges_of_unlike_sites_e": {"Rh1": -0.79, "Rh2": -0.92}, "mean_basin_volumes_Å3": {"Zr": 12.2, "Rh": 18.0}}, "ground_state": {"method": "r²SCAN", "program": "our DFT code", "energy_above_hull_meV_per_atom": 22, "magnetic_order": "none"}, "run_times": {"this_property": ["Our DFT code, r²SCAN single point with Bader charges (12 atoms, 480 k-points): 16 s on 16 vCPUs (AMD EPYC)."]}}